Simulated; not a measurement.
{"fragment": "SiI2", "formula": "SiI2", "face": "hexagonal MoSi₂(10-11)", "about": "Part of a network of reactions for the thermal atomic layer deposition of MoSi2 on itself. The slab was cut from the crystal at rev-vdW-DF2's lattice (a = 4.612, c = 6.600 Å), and is 6.8 Å thick, with its lowest 45% of atoms held and Si outermost. In rev-vdW-DF2 it had the lowest surface energy, by only 0.7%, of 24 endings of 6 low-index faces that aren't polar, each in its smallest cell, at chemical potentials midway between those of the film's equilibria with its two neighbouring solids. In rev-vdW-DF2's tests of this slab with Cl, CO and an adatom, a finer k-mesh than the energies' moved an energy of adsorption by up to 0.02 eV (1.5%), a wider cell (where the site was the same) by 0.02 eV (1.3%), and more held layers by 0.03 eV (2.0%), where the percentages are of those energies' mean size. The solid MoSi2 of a cycle's reactions is the usual form, against which this one's static energy is +0.028 eV an atom in rev-vdW-DF2. The film is taken to be this form of the crystal, though it may grow in another, or be amorphous.", "method": "Plane-wave PAW DFT. rev-vdW-DF2 made the structures and vibrations, from starts that learned potentials proposed, and r²SCAN+rVV10, optB88-vdW and RPBE are single points on those structures. optB88-vdW is close kin to rev-vdW-DF2, so their agreement shows little, and RPBE has no dispersion, so it binds large fragments too weakly. A star marks what is adsorbed. Each fragment is alone in its cell on a clean face, where a film that grows is crowded and rough. Energies are electronic, with no zero-point energy unless they say so. The slab is Mo18Si42, with its lowest 27 atoms held, in a cell of 1.07 nm² by 22.5 Å, with a dipole correction. Its k-mesh is 2×2 shifted for structures and 3×3 for energies, which are extrapolated from a Gaussian smearing of 0.2 eV. Each energy had a search for lower electronic states. rev-vdW-DF2's also tested for a magnet, and the other methods have spin only where it found one. Free molecules and solids were relaxed in rev-vdW-DF2 too, in cells and meshes of their own, and each method has one cutoff for them and the slab. Atoms count as bonded within 1.22 times the sum of their covalent radii plus 0.1 Å, and hollows of different stacking aren't told apart. Wavenumbers are with the slab held still, so by the reduced mass the stretch of a bond to one of its atoms is too low, by up to about half where that atom is much the lighter.", "search": "The learned potential PET-MAD relaxed 112 starts, which were made by docking it at random sites. It then tried 64 changes to the lowest. Another learned potential relaxed 144 more starts. DFT relaxed 5 of the proposed structures.", "known_errors": ["Against 9 binding energies of H, O and small molecules on Ru, Rh and Ir, derived from measurements, the mean absolute error was 0.33 eV (29% of the mean size) in rev-vdW-DF2, 0.49 (43%) in r²SCAN+rVV10, 0.33 (29%) in optB88-vdW and 0.29 (25%) in RPBE. In rev-vdW-DF2, all of them were too strong. RPBE's error is mostly that of NH₃ and two alkanes, which it binds too weakly or not at all. In rev-vdW-DF2, 7 differences between them of over 0.2 eV (0.61 on average) were 25% off, and 100% had the right sign. So rev-vdW-DF2 missed our pass mark (0.2 eV and 25%, with differences under 50% off and 85% right in sign). Trends between faces are barely tested. No measured case had a halogen, a precursor or a large ligand, or was on Mo or a compound.", "A random 75 early fragments were searched again, about three times as hard and from another seed. In rev-vdW-DF2 that found a state over 0.1 eV lower (3% of a mean formation energy) in 6 of them, by at most 0.8 eV. The larger ones among them had had about 50 to 65 starts on PET-MAD, where later ones have 112."], "first_starts_that_became_something_else_on_PET-MAD": {"SiI* + I*": 47, "2 I* + Si*": 1}, "adsorption_energy_eV": {"reaction": "SiI2(g) → SiI2*", "rev-vdW-DF2": -2.69, "r²SCAN+rVV10": -3.02, "optB88-vdW": -2.65, "RPBE": -1.64, "range": "1.38 eV, 55% of their mean size (0.37 eV without RPBE)", "signs": "agree"}, "formation_energy_eV": {"reaction": "2 HI(g) + SiH4(g) → SiI2* + 3 H2(g)", "rev-vdW-DF2": -2.78, "r²SCAN+rVV10": -2.84, "optB88-vdW": -2.78, "RPBE": -1.66, "range": "1.18 eV, 47% of their mean size (0.06 eV without RPBE)", "signs": "agree"}, "desorption": {"about": "Whole, by detailed balance with an ideal gas, assuming that every collision sticks with no barrier, on 15 sites a nm². It may react sooner. The adsorbate's atoms vibrate harmonically on a rigid slab, with imaginary modes and those under 50 cm⁻¹ raised to that, which understates the entropy of what is loosely bound.", "°C": [200, 300, 400], "rev-vdW-DF2_zero_point_change_on_adsorbing_eV": 0.03, "free_energy_of_adsorption_at_10_Pa_eV": {"rev-vdW-DF2": [-1.31, -1.03, -0.76], "r²SCAN+rVV10": [-1.64, -1.36, -1.09], "optB88-vdW": [-1.27, -0.99, -0.72], "RPBE": [-0.25, 0.02, 0.29]}, "log10_rate_constant_per_s": {"rev-vdW-DF2": [-10.3, -5.5, -2.1], "r²SCAN+rVV10": [-13.7, -8.3, -4.6], "optB88-vdW": [-9.8, -5.1, -1.8], "RPBE": [1.0, 3.8, 5.8], "range": [14.7, 12.1, 10.4], "range_without_RPBE": [3.9, 3.2, 2.8]}}, "in_rev-vdW-DF2": {"bonded": "I to 1 Si; Si to 1 Mo and 1 Si", "bonds_to_the_slab_Å": {"I1–Si(s)": [2.79], "Si2–Si(s)": [2.38], "Si2–Mo(s)": [2.49]}, "own_bonds_Å": {"I1–Si2": 2.7, "Si2–I3": 2.49}, "bader_charge_e": -0.2, "bader_charges_e": {"I1": -0.33, "Si2": 0.59, "I3": -0.46}, "work_function_eV": {"clean": 5.07, "with_it": 4.99}, "d_band_centre_of_the_bonded_atoms_when_clean_eV": -0.1, "largest_move_of_a_slab_atom_Å": 0.87, "wavenumbers_cm-1": "25 36 47 70 79 100 224 282 379", "poses_and_their_eV_above_it_on_the_structures_mesh": [["I to 1 Si; Si to 1 Mo and 1 Si", 0.0], ["Si to 1 Mo and 1 Si; I to 1 Si", 0.0], ["I to 1 Si (×2); Si to 2 Mo and 3 Si", 0.08], ["I to 1 Si; Si to 1 Mo and 1 Si", 0.27]], "structure_Å": "I1 0.00 0.00 1.98; Si2 -0.69 2.43 1.04; I3 -0.79 3.65 3.20; Si(s) -0.72 -0.91 -0.56; Mo(s) 0.10 3.23 -1.19; Si(s) -2.80 1.63 0.27"}, "notes_on_the_results": {"doubts": ["It moves an atom of the slab by 0.87 Å, so it doesn't simply lie on the face as that was cut."]}, "run_times": ["a search for a fragment's poses with the learned potential PET-MAD (63 atoms): 258 s on 16 vCPUs (AMD EPYC).", "relaxations with a learned potential, and not DFT (63 atoms): 19 s on one shared H100.", "rev-vdW-DF2 relaxation of a slab, 6 runs (60 to 63 atoms): 35 to 165 s each on 16 vCPUs (AMD EPYC, Intel Xeon).", "rev-vdW-DF2 single point on a slab, with a search for lower electronic states, 4 runs (60 to 63 atoms): 17 to 554 s each on 16 vCPUs (AMD EPYC, Intel Xeon).", "r²SCAN+rVV10 single point on a slab, with a search for lower electronic states, 2 runs (60 to 63 atoms): 61 to 70 s each on 16 vCPUs (AMD EPYC).", "optB88-vdW single point on a slab, with a search for lower electronic states, 2 runs (60 to 63 atoms): 46 to 101 s each on 16 vCPUs (AMD EPYC, Intel Xeon).", "RPBE single point on a slab, with a search for lower electronic states, 2 runs (60 to 63 atoms): 34 to 64 s each on 16 vCPUs (Intel Xeon).", "rev-vdW-DF2 force constants of an adsorbate by finite differences in the DFT code (63 atoms): 169 s on 16 vCPUs (AMD EPYC)."]}